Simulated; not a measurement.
{"material": "amorphous Sc₀.₇Ga₀.₃O₁.₅ on GaN", "family": "amorphous insulators on GaN and silicon carbide", "design": {"channel": "GaN", "host": "Sc", "guest": "Ga", "share": 0.3, "nitrogen": 0}, "what": "one periodic stack of amorphous Sc₀.₇Ga₀.₃O₁.₅ and GaN(0001), with two interfaces", "formula": "Ga134Sc32H18N120O78", "method": "Quenched from the melt with the learned potential PET-MAD, and partly relaxed in r²SCAN with the channel's inner planes held. The barriers use this stack's line-up, HSE06 edges for the channel, and dielectric-dependent PBE0 edges for the vibrating glass. The channel is two mirrored halves, whose backs are capped with hydrogen and face each other across a gap.", "check_against_measurements": {"summary": "Barriers for holes were compared with 18 photoemission values from three groups, mostly of simple oxides on GaN. A change of insulator within one group's values was 0.63 eV off, against 1.03 eV for predicting no change, but among the metal oxides alone it was hardly better than predicting no change. Barriers for electrons failed the same check (1.6 eV off, no better than no change), and oxynitrides, the interface's own dipole and the other properties are unchecked.", "properties": {"barrier for holes": {"bar": "missed, with an error in a change of 0.63 eV, where 0.5 was allowed and predicting no change gives 1.03", "least_change_taken_as_resolved": "0.65 eV"}}, "failed": {"barrier for electrons": "an error in a change of 1.63 eV, against a bar of 0.50 and 1.60 for predicting no change"}}, "known_limit": "Against 12 measured cases on GaN and SiC, ten of this method's conduction edges were within about 0.8 eV, as often high as low. MgO's was about 3 eV too low, and that of an oxide of Al and Ti 1.5 eV too high. So a change in the barrier for electrons between insulators was no better than predicting none.", "caveats": ["By our own rule, a cell is partly crystallised if its cations' strongest Bragg peak is over half a perfect crystal's. Glassy ones have 0.15 to 0.4 of it, and some lie between.", "The hybrid's gaps of these glasses can miss those of real films by about 2 eV either way. Silica's is 9.9 eV against a measured 8.9 (Afanas'ev and Stesmans, 2000), and MgO's barriers on GaN are 2.3 eV for holes and 0.1 for electrons, against a measured 1.2 and 2.8 (Supardan and colleagues, 2019)."], "quench_ps": 13.8, "partly_crystallised": false, "strongest_bragg_peak_of_the_cations": 0.252, "barriers_ev": {"electrons": 1.297, "holes": 1.258}, "r2scan_gap_at_one_k_point_ev": 2.206, "largest_force_left_ev_angstrom": 0.026, "structure_from_learned_potential": {"lattice_angstrom": [[9.567, 5.524, 0.0], [-9.567, 5.524, 0.0], [0.0, 0.0, 46.63]], "sites_fractional": [["Ga", 0.9997, 0.5001, 0.6008], ["Ga", 0.1661, 0.834, 0.6013], ["Ga", 0.9992, 0.0002, 0.6007], ["Ga", 0.1646, 0.3312, 0.6025], ["Ga", 0.3324, 0.6663, 0.6016], ["Ga", 0.3292, 0.1649, 0.6022], ["Ga", 0.496, 0.4999, 0.6007], ["Ga", 0.6643, 0.8331, 0.6025], ["Ga", 0.4979, 0.9973, 0.6023], ["Ga", 0.6647, 0.3328, 0.6008], ["Ga", 0.8322, 0.6674, 0.6013], ["Ga", 0.8313, 0.1617, 0.6004], ["N", 0.1659, 0.6667, 0.5879], ["N", 0.3329, 0.0002, 0.588], ["N", 0.1649, 0.1663, 0.5875], ["N", 0.3293, 0.4987, 0.5877], ["N", 0.4986, 0.8322, 0.5878], ["N", 0.4971, 0.3317, 0.5883], ["N", 0.6649, 0.6671, 0.5881], ["N", 0.8313, 0.9967, 0.5875], ["N", 0.6644, 0.1651, 0.5883], ["N", 0.8324, 0.5004, 0.5877], ["N", 0.9989, 0.833, 0.5877], ["N", 0.9984, 0.3316, 0.5881], ["Ga", 0.1669, 0.6669, 0.546], ["Ga", 0.3335, 0.0002, 0.5462], ["Ga", 0.1667, 0.1669, 0.546], ["Ga", 0.3325, 0.4997, 0.546], ["Ga", 0.5, 0.8332, 0.5462], ["Ga", 0.4993, 0.3328, 0.5461], ["Ga", 0.6666, 0.6672, 0.5462], ["Ga", 0.8329, 0.9991, 0.5458], ["Ga", 0.666, 0.1661, 0.5461], ["Ga", 0.8334, 0.5003, 0.5459], ["Ga", 0.0, 0.8333, 0.5459], ["Ga", 0.0004, 0.3331, 0.5461], ["N", 0.0, 0.5, 0.5323], ["N", 0.1667, 0.8333, 0.5323], ["N", 0.0, 0.0, 0.5323], ["N", 0.1667, 0.3333, 0.5323], ["N", 0.3333, 0.6667, 0.5323], ["N", 0.3333, 0.1667, 0.5323], ["N", 0.5, 0.5, 0.5323], ["N", 0.6667, 0.8333, 0.5323], ["N", 0.5, 0.0, 0.5323], ["N", 0.6667, 0.3333, 0.5323], ["N", 0.8333, 0.6667, 0.5323], ["N", 0.8333, 0.1667, 0.5323], ["Ga", 0.0, 0.5, 0.4903], ["Ga", 0.1667, 0.8333, 0.4903], ["Ga", 0.0, 0.0, 0.4903], ["Ga", 0.1667, 0.3333, 0.4903], ["Ga", 0.3333, 0.6667, 0.4903], ["Ga", 0.3333, 0.1667, 0.4903], ["Ga", 0.5, 0.5, 0.4903], ["Ga", 0.6667, 0.8333, 0.4903], ["Ga", 0.5, 0.0, 0.4903], ["Ga", 0.6667, 0.3333, 0.4903], ["Ga", 0.8333, 0.6667, 0.4903], ["Ga", 0.8333, 0.1667, 0.4903], ["N", 0.1667, 0.6667, 0.4766], ["N", 0.3333, 1.0, 0.4766], ["N", 0.1667, 0.1667, 0.4766], ["N", 0.3333, 0.5, 0.4766], ["N", 0.5, 0.8333, 0.4766], ["N", 0.5, 0.3333, 0.4766], ["N", 0.6667, 0.6667, 0.4766], ["N", 0.8333, 1.0, 0.4766], ["N", 0.6667, 0.1667, 0.4766], ["N", 0.8333, 0.5, 0.4766], ["N", 0.0, 0.8333, 0.4766], ["N", 1.0, 0.3333, 0.4766], ["Ga", 0.1667, 0.6667, 0.4346], ["Ga", 0.3333, 1.0, 0.4346], ["Ga", 0.1667, 0.1667, 0.4346], ["Ga", 0.3333, 0.5, 0.4346], ["Ga", 0.5, 0.8333, 0.4346], ["Ga", 0.5, 0.3333, 0.4346], ["Ga", 0.6667, 0.6667, 0.4346], ["Ga", 0.8333, 1.0, 0.4346], ["Ga", 0.6667, 0.1667, 0.4346], ["Ga", 0.8333, 0.5, 0.4346], ["Ga", 0.0, 0.8333, 0.4346], ["Ga", 1.0, 0.3333, 0.4346], ["N", 0.0, 0.5, 0.4209], ["N", 0.1667, 0.8333, 0.4209], ["N", 0.0, 0.0, 0.4209], ["N", 0.1667, 0.3333, 0.4209], ["N", 0.3333, 0.6667, 0.4209], ["N", 0.3333, 0.1667, 0.4209], ["N", 0.5, 0.5, 0.4209], ["N", 0.6667, 0.8333, 0.4209], ["N", 0.5, 0.0, 0.4209], ["N", 0.6667, 0.3333, 0.4209], ["N", 0.8333, 0.6667, 0.4209], ["N", 0.8333, 0.1667, 0.4209], ["Ga", 0.0, 0.5, 0.3789], ["Ga", 0.1667, 0.8333, 0.3789], ["Ga", 0.0, 0.0, 0.3789], ["Ga", 0.1667, 0.3333, 0.3789], ["Ga", 0.3333, 0.6667, 0.3789], ["Ga", 0.3333, 0.1667, 0.3789], ["Ga", 0.5, 0.5, 0.3789], ["Ga", 0.6667, 0.8333, 0.3789], ["Ga", 0.5, 0.0, 0.3789], ["Ga", 0.6667, 0.3333, 0.3789], ["Ga", 0.8333, 0.6667, 0.3789], ["Ga", 0.8333, 0.1667, 0.3789], ["N", 0.1667, 0.6667, 0.3652], ["N", 0.3333, 1.0, 0.3652], ["N", 0.1667, 0.1667, 0.3652], ["N", 0.3333, 0.5, 0.3652], ["N", 0.5, 0.8333, 0.3652], ["N", 0.5, 0.3333, 0.3652], ["N", 0.6667, 0.6667, 0.3652], ["N", 0.8333, 1.0, 0.3652], ["N", 0.6667, 0.1667, 0.3652], ["N", 0.8333, 0.5, 0.3652], ["N", 0.0, 0.8333, 0.3652], ["N", 1.0, 0.3333, 0.3652], ["H", 0.3333, 1.0, 0.3433], ["H", 0.1667, 0.1667, 0.3433], ["H", 0.3333, 0.5, 0.3433], ["H", 0.5, 0.8333, 0.3433], ["H", 0.6667, 0.6667, 0.3433], ["H", 0.6667, 0.1667, 0.3433], ["H", 0.8333, 0.5, 0.3433], ["H", 0.0, 0.8333, 0.3433], ["H", 1.0, 0.3333, 0.3433], ["Ga", 0.0009, 0.4991, 0.9985], ["Ga", 0.1694, 0.8309, 0.0003], ["Ga", 0.0002, 0.9979, 0.0008], ["Ga", 0.17, 0.3343, 0.9989], ["Ga", 0.3341, 0.663, 0.9984], ["Ga", 0.335, 0.1649, 0.0004], ["Ga", 0.5026, 0.4972, 0.9986], ["Ga", 0.6683, 0.8261, 0.0009], ["Ga", 0.4989, 0.997, 0.0], ["Ga", 0.6676, 0.3304, 0.0002], ["Ga", 0.8335, 0.6638, 0.0014], ["Ga", 0.8369, 0.1661, 1.0], ["N", 0.168, 0.6638, 0.0133], ["N", 0.3339, 0.9978, 0.014], ["N", 0.168, 0.1662, 0.0136], ["N", 0.3374, 0.4992, 0.0132], ["N", 0.5007, 0.8298, 0.013], ["N", 0.5008, 0.3317, 0.0136], ["N", 0.6665, 0.6611, 0.0143], ["N", 0.8333, 0.9959, 0.0142], ["N", 0.6666, 0.1637, 0.0137], ["N", 0.835, 0.4975, 0.0139], ["N", 0.0017, 0.8303, 0.0139], ["N", 0.0032, 0.3346, 0.0129], ["Ga", 0.1669, 0.6659, 0.0552], ["Ga", 0.3335, 0.9998, 0.0558], ["Ga", 0.1671, 0.1671, 0.0554], ["Ga", 0.3341, 0.5001, 0.055], ["Ga", 0.4997, 0.8326, 0.0552], ["Ga", 0.5002, 0.3336, 0.0554], ["Ga", 0.6662, 0.6656, 0.0559], ["Ga", 0.8333, 0.9995, 0.0558], ["Ga", 0.6666, 0.1662, 0.0554], ["Ga", 0.834, 0.4995, 0.0556], ["Ga", 0.0005, 0.8331, 0.0557], ["Ga", 0.0008, 0.3339, 0.0551], ["N", 0.0, 0.5, 0.0694], ["N", 0.1667, 0.8333, 0.0694], ["N", 0.0, 0.0, 0.0694], ["N", 0.1667, 0.3333, 0.0694], ["N", 0.3333, 0.6667, 0.0694], ["N", 0.3333, 0.1667, 0.0694], ["N", 0.5, 0.5, 0.0694], ["N", 0.6667, 0.8333, 0.0694], ["N", 0.5, 0.0, 0.0694], ["N", 0.6667, 0.3333, 0.0694], ["N", 0.8333, 0.6667, 0.0694], ["N", 0.8333, 0.1667, 0.0694], ["Ga", 0.0, 0.5, 0.1114], ["Ga", 0.1667, 0.8333, 0.1114], ["Ga", 0.0, 0.0, 0.1114], ["Ga", 0.1667, 0.3333, 0.1114], ["Ga", 0.3333, 0.6667, 0.1114], ["Ga", 0.3333, 0.1667, 0.1114], ["Ga", 0.5, 0.5, 0.1114], ["Ga", 0.6667, 0.8333, 0.1114], ["Ga", 0.5, 0.0, 0.1114], ["Ga", 0.6667, 0.3333, 0.1114], ["Ga", 0.8333, 0.6667, 0.1114], ["Ga", 0.8333, 0.1667, 0.1114], ["N", 0.1667, 0.6667, 0.1251], ["N", 0.3333, 1.0, 0.1251], ["N", 0.1667, 0.1667, 0.1251], ["N", 0.3333, 0.5, 0.1251], ["N", 0.5, 0.8333, 0.1251], ["N", 0.5, 0.3333, 0.1251], ["N", 0.6667, 0.6667, 0.1251], ["N", 0.8333, 1.0, 0.1251], ["N", 0.6667, 0.1667, 0.1251], ["N", 0.8333, 0.5, 0.1251], ["N", 0.0, 0.8333, 0.1251], ["N", 1.0, 0.3333, 0.1251], ["Ga", 0.1667, 0.6667, 0.1671], ["Ga", 0.3333, 1.0, 0.1671], ["Ga", 0.1667, 0.1667, 0.1671], ["Ga", 0.3333, 0.5, 0.1671], ["Ga", 0.5, 0.8333, 0.1671], ["Ga", 0.5, 0.3333, 0.1671], ["Ga", 0.6667, 0.6667, 0.1671], ["Ga", 0.8333, 1.0, 0.1671], ["Ga", 0.6667, 0.1667, 0.1671], ["Ga", 0.8333, 0.5, 0.1671], ["Ga", 0.0, 0.8333, 0.1671], ["Ga", 1.0, 0.3333, 0.1671], ["N", 0.0, 0.5, 0.1808], ["N", 0.1667, 0.8333, 0.1808], ["N", 0.0, 0.0, 0.1808], ["N", 0.1667, 0.3333, 0.1808], ["N", 0.3333, 0.6667, 0.1808], ["N", 0.3333, 0.1667, 0.1808], ["N", 0.5, 0.5, 0.1808], ["N", 0.6667, 0.8333, 0.1808], ["N", 0.5, 0.0, 0.1808], ["N", 0.6667, 0.3333, 0.1808], ["N", 0.8333, 0.6667, 0.1808], ["N", 0.8333, 0.1667, 0.1808], ["Ga", 0.0, 0.5, 0.2228], ["Ga", 0.1667, 0.8333, 0.2228], ["Ga", 0.0, 0.0, 0.2228], ["Ga", 0.1667, 0.3333, 0.2228], ["Ga", 0.3333, 0.6667, 0.2228], ["Ga", 0.3333, 0.1667, 0.2228], ["Ga", 0.5, 0.5, 0.2228], ["Ga", 0.6667, 0.8333, 0.2228], ["Ga", 0.5, 0.0, 0.2228], ["Ga", 0.6667, 0.3333, 0.2228], ["Ga", 0.8333, 0.6667, 0.2228], ["Ga", 0.8333, 0.1667, 0.2228], ["N", 0.1667, 0.6667, 0.2365], ["N", 0.3333, 1.0, 0.2365], ["N", 0.1667, 0.1667, 0.2365], ["N", 0.3333, 0.5, 0.2365], ["N", 0.5, 0.8333, 0.2365], ["N", 0.5, 0.3333, 0.2365], ["N", 0.6667, 0.6667, 0.2365], ["N", 0.8333, 1.0, 0.2365], ["N", 0.6667, 0.1667, 0.2365], ["N", 0.8333, 0.5, 0.2365], ["N", 0.0, 0.8333, 0.2365], ["N", 1.0, 0.3333, 0.2365], ["H", 0.3333, 1.0, 0.2584], ["H", 0.1667, 0.1667, 0.2584], ["H", 0.3333, 0.5, 0.2584], ["H", 0.5, 0.8333, 0.2584], ["H", 0.6667, 0.6667, 0.2584], ["H", 0.6667, 0.1667, 0.2584], ["H", 0.8333, 0.5, 0.2584], ["H", 0.0, 0.8333, 0.2584], ["H", 1.0, 0.3333, 0.2584], ["O", 0.1557, 0.8268, 0.6412], ["Sc", 0.0404, 0.3154, 0.705], ["Sc", 0.8644, 0.9728, 0.8892], ["O", 0.5452, 0.2028, 0.8059], ["O", 0.5425, 0.0112, 0.853], ["Sc", 0.4022, 0.0307, 0.8289], ["Ga", 0.7551, 0.6384, 0.8208], ["O", 0.6912, 0.9878, 0.9047], ["O", 0.8251, 0.7925, 0.9118], ["O", 0.017, 0.993, 0.9616], ["Ga", 0.501, 0.5784, 0.8702], ["Sc", 0.8531, 0.656, 0.8833], ["Sc", 0.1538, 0.6605, 0.6648], ["O", 0.3494, 0.4072, 0.8586], ["O", 0.0836, 0.6734, 0.7983], ["Sc", 0.6458, 0.1326, 0.7124], ["Ga", 0.4947, 0.8353, 0.6632], ["O", 0.025, 0.7021, 0.6905], ["Ga", 0.8291, 0.5053, 0.9438], ["O", 0.644, 0.5292, 0.7921], ["Sc", 0.1734, 0.6642, 0.9339], ["O", 0.6778, 0.6282, 0.8563], ["O", 0.2239, 0.5582, 0.905], ["O", 0.3334, 0.6646, 0.6417], ["O", 0.0499, 0.1242, 0.9023], ["O", 0.0004, 0.4937, 0.6409], ["O", 0.3058, 0.1422, 0.6415], ["O", 0.8454, 0.874, 0.6902], ["O", 0.8909, 0.5995, 0.8389], ["O", 0.8023, 0.9508, 0.746], ["Sc", 0.5209, 0.004, 0.8939], ["O", 0.8583, 0.3754, 0.7959], ["O", 0.6808, 0.3477, 0.641], ["O", 0.1861, 0.9921, 0.9174], ["O", 0.7136, 0.4924, 0.9127], ["O", 0.6533, 0.1266, 0.7545], ["O", 0.8287, 0.6658, 0.9607], ["Sc", 0.2056, 0.3698, 0.8261], ["O", 0.3192, 0.8544, 0.9056], ["Ga", 0.6661, 0.6709, 0.9373], ["Ga", 0.1948, 0.9077, 0.8823], ["O", 0.9909, 0.1369, 0.684], ["O", 0.1592, 0.9917, 0.688], ["O", 0.3108, 0.638, 0.9592], ["Ga", 0.1654, 0.1638, 0.6627], ["O", 0.7526, 0.0704, 0.8044], ["Sc", 0.6017, 0.8838, 0.8331], ["O", 0.4765, 0.6806, 0.6893], ["O", 0.4512, 0.7057, 0.8547], ["O", 0.0106, 0.8533, 0.8664], ["Sc", 0.1344, 0.8456, 0.719], ["Sc", 0.5149, 0.6131, 0.7714], ["O", 0.326, 0.8228, 0.6866], ["Ga", 0.7091, 0.208, 0.7927], ["Sc", 0.6732, 0.9894, 0.9467], ["Sc", 0.4964, 0.3367, 0.7876], ["O", 0.0834, 0.2455, 0.7932], ["O", 0.4898, 0.9837, 0.9599], ["Ga", 0.9635, 0.0197, 0.7203], ["O", 0.0924, 0.1834, 0.8453], ["Ga", 0.821, 0.0032, 0.6626], ["O", 0.2185, 0.8025, 0.8513], ["O", 0.1819, 0.8358, 0.9599], ["Sc", 0.9377, 0.0782, 0.8175], ["Sc", 0.6554, 0.5014, 0.6594], ["O", 0.8908, 0.8141, 0.8019], ["Ga", 0.84, 0.8102, 0.7633], ["Sc", 0.3286, 0.674, 0.7214], ["Sc", 0.3418, 0.0092, 0.6666], ["Sc", 0.5195, 0.325, 0.932], ["Sc", 0.3356, 0.4977, 0.9331], ["O", 0.3463, 0.161, 0.9604], ["O", 0.2405, 0.7775, 0.7419], ["O", 0.1923, 0.3355, 0.9597], ["Sc", 0.0654, 0.8126, 0.8256], ["O", 0.3354, 0.3116, 0.9144], ["O", 0.4008, 0.293, 0.7487], ["O", 0.4761, 0.1475, 0.6988], ["O", 0.8266, 0.6702, 0.6413], ["Sc", 0.6288, 0.9378, 0.7709], ["O", 0.4792, 0.979, 0.6418], ["Ga", 0.4394, 0.2951, 0.7095], ["O", 0.1819, 0.3262, 0.6417], ["O", 0.8296, 0.1472, 0.9617], ["Sc", 0.9832, 0.8277, 0.6639], ["O", 0.007, 0.6785, 0.912], ["O", 0.6542, 0.9735, 0.691], ["O", 0.5209, 0.6145, 0.9091], ["O", 0.5168, 0.5048, 0.9581], ["O", 0.3045, 0.0797, 0.8612], ["O", 0.1254, 0.4975, 0.8375], ["O", 0.5967, 0.4518, 0.6975], ["O", 0.3077, 0.5201, 0.749], ["Sc", 0.1626, 0.163, 0.9391], ["O", 0.8294, 0.1576, 0.6404], ["Sc", 0.2275, 0.3207, 0.7614], ["O", 0.662, 0.8585, 0.6419], ["Sc", 0.2672, 0.8077, 0.7835], ["O", 0.0682, 0.2046, 0.7346], ["O", 0.8417, 0.2859, 0.6986], ["O", 0.6754, 0.3514, 0.961], ["O", 0.4956, 0.5027, 0.6403], ["O", 0.5116, 0.7839, 0.7432], ["Sc", 0.2556, 0.6513, 0.8666], ["Ga", 0.9806, 0.51, 0.8184], ["Ga", 0.3444, 0.0042, 0.9404], ["O", 0.8005, 0.9537, 0.8489], ["O", 0.1809, 0.5138, 0.692], ["O", 0.3665, 0.4124, 0.7962], ["O", 0.2337, 0.9514, 0.8014], ["O", 0.9929, 0.5212, 0.9586], ["O", 0.4934, 0.1446, 0.9147], ["Sc", 0.3399, 0.4913, 0.6661], ["O", 0.6156, 0.7756, 0.7968], ["O", 0.4608, 0.9007, 0.8002], ["Sc", 0.6562, 0.7905, 0.7133], ["O", 0.0056, 0.8934, 0.741], ["Sc", 0.8362, 0.3256, 0.6571], ["Sc", 0.0055, 0.8353, 0.9382], ["Sc", 0.2338, 0.2079, 0.8768], ["O", 0.6667, 0.8128, 0.9607], ["O", 0.9937, 0.0006, 0.6407], ["O", 0.6836, 0.6747, 0.7442], ["O", 0.295, 0.3069, 0.6895]]}, "structure_after_r2scan": {"lattice_angstrom": [[9.567, 5.524, 0.0], [-9.567, 5.524, 0.0], [0.0, 0.0, 46.63]], "sites_fractional": [["Ga", 0.0003, 0.5018, 0.6009], ["Ga", 0.1661, 0.8356, 0.6017], ["Ga", 0.9992, 0.0016, 0.601], ["Ga", 0.1648, 0.3327, 0.6027], ["Ga", 0.3326, 0.6677, 0.6018], ["Ga", 0.329, 0.1662, 0.6023], ["Ga", 0.4956, 0.5011, 0.6009], ["Ga", 0.6643, 0.8345, 0.6027], ["Ga", 0.4979, 0.9986, 0.6024], ["Ga", 0.6644, 0.334, 0.6008], ["Ga", 0.8321, 0.6683, 0.6016], ["Ga", 0.8317, 0.163, 0.6005], ["N", 0.1664, 0.6685, 0.5881], ["N", 0.333, 0.0015, 0.5881], ["N", 0.1649, 0.1678, 0.5877], ["N", 0.3294, 0.5001, 0.5879], ["N", 0.4987, 0.8334, 0.588], ["N", 0.4971, 0.3332, 0.5884], ["N", 0.6648, 0.6683, 0.5883], ["N", 0.8312, 0.9978, 0.5876], ["N", 0.6646, 0.1664, 0.5884], ["N", 0.8326, 0.5015, 0.5878], ["N", 0.9988, 0.8342, 0.588], ["N", 0.9987, 0.333, 0.5882], ["Ga", 0.167, 0.6672, 0.5461], ["Ga", 0.3335, 0.0004, 0.5463], ["Ga", 0.1667, 0.1672, 0.5461], ["Ga", 0.3324, 0.4999, 0.5461], ["Ga", 0.5, 0.8334, 0.5463], ["Ga", 0.4992, 0.333, 0.5462], ["Ga", 0.6666, 0.6674, 0.5463], ["Ga", 0.8329, 0.9993, 0.5459], ["Ga", 0.666, 0.1663, 0.5462], ["Ga", 0.8335, 0.5005, 0.546], ["Ga", 1.0, 0.8334, 0.5461], ["Ga", 0.0005, 0.3334, 0.5462], ["N", 0.0, 0.5, 0.5323], ["N", 0.1667, 0.8333, 0.5323], ["N", 0.0, 0.0, 0.5323], ["N", 0.1667, 0.3333, 0.5323], ["N", 0.3333, 0.6667, 0.5323], ["N", 0.3333, 0.1667, 0.5323], ["N", 0.5, 0.5, 0.5323], ["N", 0.6667, 0.8333, 0.5323], ["N", 0.5, 0.0, 0.5323], ["N", 0.6667, 0.3333, 0.5323], ["N", 0.8333, 0.6667, 0.5323], ["N", 0.8333, 0.1667, 0.5323], ["Ga", 0.0, 0.5, 0.4903], ["Ga", 0.1667, 0.8333, 0.4903], ["Ga", 0.0, 0.0, 0.4903], ["Ga", 0.1667, 0.3333, 0.4903], ["Ga", 0.3333, 0.6667, 0.4903], ["Ga", 0.3333, 0.1667, 0.4903], ["Ga", 0.5, 0.5, 0.4903], ["Ga", 0.6667, 0.8333, 0.4903], ["Ga", 0.5, 0.0, 0.4903], ["Ga", 0.6667, 0.3333, 0.4903], ["Ga", 0.8333, 0.6667, 0.4903], ["Ga", 0.8333, 0.1667, 0.4903], ["N", 0.1667, 0.6667, 0.4766], ["N", 0.3333, 1.0, 0.4766], ["N", 0.1667, 0.1667, 0.4766], ["N", 0.3333, 0.5, 0.4766], ["N", 0.5, 0.8333, 0.4766], ["N", 0.5, 0.3333, 0.4766], ["N", 0.6667, 0.6667, 0.4766], ["N", 0.8333, 1.0, 0.4766], ["N", 0.6667, 0.1667, 0.4766], ["N", 0.8333, 0.5, 0.4766], ["N", 0.0, 0.8333, 0.4766], ["N", 1.0, 0.3333, 0.4766], ["Ga", 0.1667, 0.6667, 0.4346], ["Ga", 0.3333, 1.0, 0.4346], ["Ga", 0.1667, 0.1667, 0.4346], ["Ga", 0.3333, 0.5, 0.4346], ["Ga", 0.5, 0.8333, 0.4346], ["Ga", 0.5, 0.3333, 0.4346], ["Ga", 0.6667, 0.6667, 0.4346], ["Ga", 0.8333, 1.0, 0.4346], ["Ga", 0.6667, 0.1667, 0.4346], ["Ga", 0.8333, 0.5, 0.4346], ["Ga", 0.0, 0.8333, 0.4346], ["Ga", 1.0, 0.3333, 0.4346], ["N", 0.0, 0.5, 0.4209], ["N", 0.1667, 0.8333, 0.4209], ["N", 0.0, 0.0, 0.4209], ["N", 0.1667, 0.3333, 0.4209], ["N", 0.3333, 0.6667, 0.4209], ["N", 0.3333, 0.1667, 0.4209], ["N", 0.5, 0.5, 0.4209], ["N", 0.6667, 0.8333, 0.4209], ["N", 0.5, 0.0, 0.4209], ["N", 0.6667, 0.3333, 0.4209], ["N", 0.8333, 0.6667, 0.4209], ["N", 0.8333, 0.1667, 0.4209], ["Ga", 0.0, 0.5, 0.3789], ["Ga", 0.1667, 0.8333, 0.3789], ["Ga", 0.0, 0.0, 0.3789], ["Ga", 0.1667, 0.3333, 0.3789], ["Ga", 0.3333, 0.6667, 0.3789], ["Ga", 0.3333, 0.1667, 0.3789], ["Ga", 0.5, 0.5, 0.3789], ["Ga", 0.6667, 0.8333, 0.3789], ["Ga", 0.5, 0.0, 0.3789], ["Ga", 0.6667, 0.3333, 0.3789], ["Ga", 0.8333, 0.6667, 0.3789], ["Ga", 0.8333, 0.1667, 0.3789], ["N", 0.1667, 0.6667, 0.3652], ["N", 0.3333, 1.0, 0.3652], ["N", 0.1667, 0.1667, 0.3652], ["N", 0.3333, 0.5, 0.3652], ["N", 0.5, 0.8333, 0.3652], ["N", 0.5, 0.3333, 0.3652], ["N", 0.6667, 0.6667, 0.3652], ["N", 0.8333, 1.0, 0.3652], ["N", 0.6667, 0.1667, 0.3652], ["N", 0.8333, 0.5, 0.3652], ["N", 0.0, 0.8333, 0.3652], ["N", 1.0, 0.3333, 0.3652], ["H", 0.3333, 1.0, 0.3433], ["H", 0.1667, 0.1667, 0.3433], ["H", 0.3333, 0.5, 0.3433], ["H", 0.5, 0.8333, 0.3433], ["H", 0.6667, 0.6667, 0.3433], ["H", 0.6667, 0.1667, 0.3433], ["H", 0.8333, 0.5, 0.3433], ["H", 0.0, 0.8333, 0.3433], ["H", 1.0, 0.3333, 0.3433], ["Ga", 0.0008, 0.5006, 0.9989], ["Ga", 0.1695, 0.8324, 0.0004], ["Ga", 0.0012, 0.0002, 0.0011], ["Ga", 0.1704, 0.3363, 0.9992], ["Ga", 0.334, 0.6648, 0.9988], ["Ga", 0.3357, 0.1676, 0.0009], ["Ga", 0.5023, 0.4992, 0.9987], ["Ga", 0.6689, 0.827, 0.0007], ["Ga", 0.4989, 0.9988, 0.0001], ["Ga", 0.6697, 0.334, 0.9995], ["Ga", 0.8341, 0.666, 0.0017], ["Ga", 0.8361, 0.1664, 0.9999], ["N", 0.1683, 0.6657, 0.0135], ["N", 0.3341, 0.9997, 0.014], ["N", 0.1688, 0.1685, 0.0138], ["N", 0.3377, 0.5011, 0.0134], ["N", 0.5017, 0.832, 0.013], ["N", 0.5026, 0.3341, 0.0135], ["N", 0.6668, 0.6624, 0.0144], ["N", 0.8336, 0.9968, 0.0143], ["N", 0.6666, 0.1663, 0.0134], ["N", 0.8356, 0.4998, 0.014], ["N", 0.0027, 0.8325, 0.0139], ["N", 0.0028, 0.3353, 0.0128], ["Ga", 0.1668, 0.6662, 0.0553], ["Ga", 0.3335, 1.0, 0.0558], ["Ga", 0.1671, 0.1675, 0.0555], ["Ga", 0.3342, 0.5003, 0.0551], ["Ga", 0.4999, 0.8329, 0.0552], ["Ga", 0.5008, 0.3341, 0.0553], ["Ga", 0.6661, 0.6658, 0.0559], ["Ga", 0.8333, 0.9996, 0.0557], ["Ga", 0.6666, 0.1668, 0.0553], ["Ga", 0.8338, 0.4996, 0.0556], ["Ga", 0.0006, 0.8333, 0.0558], ["Ga", 0.0007, 0.334, 0.055], ["N", 0.0, 0.5, 0.0694], ["N", 0.1667, 0.8333, 0.0694], ["N", 0.0, 0.0, 0.0694], ["N", 0.1667, 0.3333, 0.0694], ["N", 0.3333, 0.6667, 0.0694], ["N", 0.3333, 0.1667, 0.0694], ["N", 0.5, 0.5, 0.0694], ["N", 0.6667, 0.8333, 0.0694], ["N", 0.5, 0.0, 0.0694], ["N", 0.6667, 0.3333, 0.0694], ["N", 0.8333, 0.6667, 0.0694], ["N", 0.8333, 0.1667, 0.0694], ["Ga", 0.0, 0.5, 0.1114], ["Ga", 0.1667, 0.8333, 0.1114], ["Ga", 0.0, 0.0, 0.1114], ["Ga", 0.1667, 0.3333, 0.1114], ["Ga", 0.3333, 0.6667, 0.1114], ["Ga", 0.3333, 0.1667, 0.1114], ["Ga", 0.5, 0.5, 0.1114], ["Ga", 0.6667, 0.8333, 0.1114], ["Ga", 0.5, 0.0, 0.1114], ["Ga", 0.6667, 0.3333, 0.1114], ["Ga", 0.8333, 0.6667, 0.1114], ["Ga", 0.8333, 0.1667, 0.1114], ["N", 0.1667, 0.6667, 0.1251], ["N", 0.3333, 1.0, 0.1251], ["N", 0.1667, 0.1667, 0.1251], ["N", 0.3333, 0.5, 0.1251], ["N", 0.5, 0.8333, 0.1251], ["N", 0.5, 0.3333, 0.1251], ["N", 0.6667, 0.6667, 0.1251], ["N", 0.8333, 1.0, 0.1251], ["N", 0.6667, 0.1667, 0.1251], ["N", 0.8333, 0.5, 0.1251], ["N", 0.0, 0.8333, 0.1251], ["N", 1.0, 0.3333, 0.1251], ["Ga", 0.1667, 0.6667, 0.1671], ["Ga", 0.3333, 1.0, 0.1671], ["Ga", 0.1667, 0.1667, 0.1671], ["Ga", 0.3333, 0.5, 0.1671], ["Ga", 0.5, 0.8333, 0.1671], ["Ga", 0.5, 0.3333, 0.1671], ["Ga", 0.6667, 0.6667, 0.1671], ["Ga", 0.8333, 1.0, 0.1671], ["Ga", 0.6667, 0.1667, 0.1671], ["Ga", 0.8333, 0.5, 0.1671], ["Ga", 0.0, 0.8333, 0.1671], ["Ga", 1.0, 0.3333, 0.1671], ["N", 0.0, 0.5, 0.1808], ["N", 0.1667, 0.8333, 0.1808], ["N", 0.0, 0.0, 0.1808], ["N", 0.1667, 0.3333, 0.1808], ["N", 0.3333, 0.6667, 0.1808], ["N", 0.3333, 0.1667, 0.1808], ["N", 0.5, 0.5, 0.1808], ["N", 0.6667, 0.8333, 0.1808], ["N", 0.5, 0.0, 0.1808], ["N", 0.6667, 0.3333, 0.1808], ["N", 0.8333, 0.6667, 0.1808], ["N", 0.8333, 0.1667, 0.1808], ["Ga", 0.0, 0.5, 0.2228], ["Ga", 0.1667, 0.8333, 0.2228], ["Ga", 0.0, 0.0, 0.2228], ["Ga", 0.1667, 0.3333, 0.2228], ["Ga", 0.3333, 0.6667, 0.2228], ["Ga", 0.3333, 0.1667, 0.2228], ["Ga", 0.5, 0.5, 0.2228], ["Ga", 0.6667, 0.8333, 0.2228], ["Ga", 0.5, 0.0, 0.2228], ["Ga", 0.6667, 0.3333, 0.2228], ["Ga", 0.8333, 0.6667, 0.2228], ["Ga", 0.8333, 0.1667, 0.2228], ["N", 0.1667, 0.6667, 0.2365], ["N", 0.3333, 1.0, 0.2365], ["N", 0.1667, 0.1667, 0.2365], ["N", 0.3333, 0.5, 0.2365], ["N", 0.5, 0.8333, 0.2365], ["N", 0.5, 0.3333, 0.2365], ["N", 0.6667, 0.6667, 0.2365], ["N", 0.8333, 1.0, 0.2365], ["N", 0.6667, 0.1667, 0.2365], ["N", 0.8333, 0.5, 0.2365], ["N", 0.0, 0.8333, 0.2365], ["N", 1.0, 0.3333, 0.2365], ["H", 0.3333, 1.0, 0.2584], ["H", 0.1667, 0.1667, 0.2584], ["H", 0.3333, 0.5, 0.2584], ["H", 0.5, 0.8333, 0.2584], ["H", 0.6667, 0.6667, 0.2584], ["H", 0.6667, 0.1667, 0.2584], ["H", 0.8333, 0.5, 0.2584], ["H", 0.0, 0.8333, 0.2584], ["H", 1.0, 0.3333, 0.2584], ["O", 0.1555, 0.8308, 0.6414], ["Sc", 0.0404, 0.3228, 0.7048], ["Sc", 0.8644, 0.9842, 0.8893], ["O", 0.5473, 0.2176, 0.8057], ["O", 0.545, 0.0296, 0.8533], ["Sc", 0.4023, 0.0446, 0.829], ["Ga", 0.7542, 0.6532, 0.8209], ["O", 0.6896, 0.9934, 0.9047], ["O", 0.828, 0.8043, 0.9118], ["O", 0.0204, 0.9988, 0.962], ["Ga", 0.502, 0.5971, 0.8707], ["Sc", 0.8512, 0.6679, 0.8829], ["Sc", 0.154, 0.6653, 0.665], ["O", 0.3498, 0.4287, 0.8587], ["O", 0.0839, 0.6897, 0.7983], ["Sc", 0.6463, 0.14, 0.7122], ["Ga", 0.4952, 0.8398, 0.6632], ["O", 0.0248, 0.7077, 0.6907], ["Ga", 0.8363, 0.5191, 0.9425], ["O", 0.6426, 0.5418, 0.7926], ["Sc", 0.1706, 0.666, 0.9347], ["O", 0.6786, 0.6454, 0.8566], ["O", 0.224, 0.5661, 0.9053], ["O", 0.3332, 0.6684, 0.6418], ["O", 0.0518, 0.1316, 0.9025], ["O", 0.001, 0.4977, 0.641], ["O", 0.3053, 0.1461, 0.6416], ["O", 0.8443, 0.8781, 0.6905], ["O", 0.8897, 0.6133, 0.8389], ["O", 0.8026, 0.9611, 0.7464], ["Sc", 0.5191, 0.008, 0.8939], ["O", 0.8619, 0.3885, 0.7965], ["O", 0.6796, 0.3506, 0.6411], ["O", 0.1871, 0.9953, 0.9179], ["O", 0.7036, 0.5118, 0.9143], ["O", 0.6544, 0.1387, 0.7544], ["O", 0.8323, 0.674, 0.9613], ["Sc", 0.2062, 0.3911, 0.8263], ["O", 0.3124, 0.8522, 0.903], ["Ga", 0.6662, 0.6677, 0.9366], ["Ga", 0.2012, 0.9276, 0.8815], ["O", 0.9907, 0.141, 0.6846], ["O", 0.1599, 0.9971, 0.6878], ["O", 0.3094, 0.6419, 0.9597], ["Ga", 0.1651, 0.1674, 0.6629], ["O", 0.7513, 0.0848, 0.8045], ["Sc", 0.6042, 0.9015, 0.8333], ["O", 0.4763, 0.6873, 0.6895], ["O", 0.4556, 0.7293, 0.8567], ["O", 0.0134, 0.861, 0.8675], ["Sc", 0.133, 0.852, 0.7191], ["Sc", 0.5143, 0.6253, 0.7718], ["O", 0.3263, 0.8291, 0.6866], ["Ga", 0.7106, 0.223, 0.7922], ["Sc", 0.6675, 0.9845, 0.9468], ["Sc", 0.4966, 0.3494, 0.7876], ["O", 0.0851, 0.2634, 0.7936], ["O", 0.4861, 0.9834, 0.9598], ["Ga", 0.963, 0.0298, 0.7206], ["O", 0.0894, 0.2074, 0.8463], ["Ga", 0.8214, 0.0064, 0.6627], ["O", 0.2273, 0.8269, 0.8496], ["O", 0.1816, 0.8394, 0.9599], ["Sc", 0.9389, 0.1008, 0.818], ["Sc", 0.6539, 0.5047, 0.6594], ["O", 0.8896, 0.8255, 0.8018], ["Ga", 0.8422, 0.8216, 0.7633], ["Sc", 0.3286, 0.684, 0.7216], ["Sc", 0.3416, 0.0135, 0.6666], ["Sc", 0.5182, 0.331, 0.9326], ["Sc", 0.3353, 0.5042, 0.9332], ["O", 0.3474, 0.1669, 0.9609], ["O", 0.2395, 0.7861, 0.7421], ["O", 0.193, 0.3394, 0.9601], ["Sc", 0.0662, 0.828, 0.8253], ["O", 0.3357, 0.3189, 0.9145], ["O", 0.3998, 0.302, 0.7488], ["O", 0.4746, 0.1529, 0.6991], ["O", 0.8265, 0.6725, 0.6415], ["Sc", 0.628, 0.9494, 0.7711], ["O", 0.4796, 0.9826, 0.6419], ["Ga", 0.4379, 0.3006, 0.7097], ["O", 0.1808, 0.3302, 0.6421], ["O", 0.8231, 0.1425, 0.9618], ["Sc", 0.9817, 0.831, 0.6642], ["O", 0.989, 0.6666, 0.914], ["O", 0.6554, 0.9808, 0.691], ["O", 0.5192, 0.6257, 0.9097], ["O", 0.5131, 0.5059, 0.9584], ["O", 0.3038, 0.0995, 0.8608], ["O", 0.1285, 0.5203, 0.8382], ["O", 0.5942, 0.458, 0.6976], ["O", 0.3103, 0.5317, 0.7491], ["Sc", 0.1641, 0.1689, 0.939], ["O", 0.8302, 0.1605, 0.6405], ["Sc", 0.2285, 0.3331, 0.7616], ["O", 0.662, 0.8615, 0.6421], ["Sc", 0.2682, 0.8248, 0.7836], ["O", 0.066, 0.2153, 0.7351], ["O", 0.8416, 0.2917, 0.698], ["O", 0.6812, 0.3618, 0.9603], ["O", 0.494, 0.5052, 0.6405], ["O", 0.5121, 0.7955, 0.7433], ["Sc", 0.2598, 0.6749, 0.8684], ["Ga", 0.9827, 0.5271, 0.8187], ["Ga", 0.3433, 0.0102, 0.9413], ["O", 0.8037, 0.9696, 0.8488], ["O", 0.1815, 0.521, 0.6921], ["O", 0.3668, 0.4254, 0.7962], ["O", 0.2332, 0.9684, 0.801], ["O", 0.994, 0.5246, 0.9593], ["O", 0.4898, 0.1464, 0.9153], ["Sc", 0.3395, 0.4962, 0.6665], ["O", 0.6124, 0.7883, 0.7973], ["O", 0.4608, 0.9159, 0.8004], ["Sc", 0.6558, 0.7991, 0.7136], ["O", 0.0073, 0.905, 0.741], ["Sc", 0.8358, 0.3286, 0.6565], ["Sc", 0.0036, 0.8415, 0.9382], ["Sc", 0.234, 0.2283, 0.8765], ["O", 0.6651, 0.8106, 0.9606], ["O", 0.9937, 0.005, 0.6409], ["O", 0.6841, 0.6863, 0.7448], ["O", 0.2931, 0.3113, 0.6898]]}, "definitions": "The barrier for holes is the channel's valence edge less the insulator's, and that for electrons is the insulator's conduction edge less the channel's. By our own rule, the glass's valence edge passes over one filled level for every 20 anions, which in oxides usually puts it 0.2 to 0.7 eV under the highest, and with nitrogen can put it further. Its conduction edge passes over up to as many empty levels that are spread over fewer than ten atoms.", "run_times": ["r²SCAN and HSE06 on the channel's crystal (4 atoms): 11 s on 16 vCPUs (Intel Xeon).", "melt, quench and vibrations of the glass with PET-MAD, 6 runs (110 atoms): 2,546 to 2,725 s each on 4 vCPUs (Intel Xeon).", "r²SCAN relaxation of the glass in the DFT code, 6 runs (110 atoms): 106 to 721 s each on 16 vCPUs (AMD EPYC, Intel Xeon).", "levels of the glass in the DFT code, once with HSE06 and twice with dielectric-dependent PBE0, 6 runs (110 atoms): 258 to 551 s each on 16 vCPUs (AMD EPYC, Intel Xeon).", "melt and quench of the insulator on the channel with PET-MAD, 10 runs (292 atoms): 1,356 to 5,800 s each on 16 vCPUs (AMD EPYC).", "r²SCAN relaxation of the stack in the DFT code, 10 runs (382 atoms): 330 to 889 s each on 16 vCPUs (AMD EPYC, Intel Xeon)."]}